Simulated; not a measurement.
{"material": "amorphous SiO₂/largely crystalline HfO₂ with an oxide layer of 50% V and 50% Y, at 3.6×10¹⁴ cations/cm²", "family": "thinner and thicker dipole layers between amorphous silica and largely crystalline hafnia", "design": {"dopant": "V", "codopant": "Y", "share": 50, "cations": 4}, "added_cations_1e14_per_cm2": {"V": 1.81, "Y": 1.81}, "method": "Learned potentials made this structure. NEP89 quenched the two films, and PET-MAD relaxed them, and then, with every mass set to 25 u, melted the middle of the stack at 5000 K, held it at 3200 K for 4.5 ps, cooled it to 1400 K in 9 ps and then to 100 K, and relaxed it. r²SCAN at 500 eV (PAW, Γ point, dipole correction) then relaxed it for up to 12 steps, towards 0.12 eV/Å. Atoms tagged 0 stayed where the potentials put them, and those tagged 2 moved as one body. The undoped stacks' and crystalline oxides' values were calculated beforehand in the DFT code, with the same PAW files. A threshold shift is the vacuum step of a blank, which is the same stack with a layer of HfO₂, less this stack's. The blank's layer has as many cations as this one. What HSE06 adds to the blank is taken from a blank with eight. No cell was tested for whether bonds still join the silica to the hafnia.", "check_against_measurements": "At this dose the method failed its check. With La, Al and Y, mean shifts from the blank were 0.165 V off, where predicting no shift gives 0.166, though the three came out in the measured order. From the stack with no layer, which wasn't the check's zero, they were 0.05 V off. The measured values were interpolated or scaled from other doses, and the other elements and quantities are unchecked at this one. No measured shift was compared for V. Measured with Y alone, in other stacks: −0.14 V for 0.1 nm of its oxide, and −0.22 V for 0.7 nm (Zheng et al., IEEE Transactions on Electron Devices, 2022).", "limits": "There is no silicon channel, gate metal or fixed charge, and the layer was put at the interface by hand. The potentials have no explicit long-range electrostatics. PET-MAD's energies favour large dipoles more than r²SCAN's do, so it probably exaggerates differences between layers. The slab's free faces can set its gap. The melt's height is fixed by an assumed volume for each oxide, which the added thickness mostly repeats.", "note": "This is one small glass. Its step scatters from glass to glass by 0.6 to 1.2 V, depending on the layer, so only the mean of many is a prediction. A state's shares are as the DFT code divides it among the atoms, and another division would give other shares.", "zero_of_the_shifts": "The blank only adds HfO₂ to HfO₂, which should shift nothing, yet its vacuum step lies 0.21 ± 0.05 V from that of the stack with no layer, for an unknown cause. So the zero of these shifts is unsure by about that much, and those from the blank were mostly more negative than the measured ones. This layer's mean shift is negative from the blank and positive from the stack with no layer, so the calculation doesn't show which way it moves a threshold.", "threshold_shift_of_all_cells_V": {"mean": -0.202, "standard_error": 0.075, "cells": 128, "mean_from_the_stack_with_no_layer": 0.011}, "r2SCAN": {"vacuum_step_hafnia_less_silica_eV": -1.251, "slab_gap_eV": 2.331, "highest_filled_state_shares": {"O": 0.94, "Si": 0.04, "Hf": 0.01, "Y": 0.0, "V": 0.01}, "lowest_empty_state_shares": {"O": 0.25, "Si": 0.01, "Hf": 0.02, "Y": 0.0, "V": 0.72}, "threshold_shift_V": 0.064, "largest_force_left_eV_per_angstrom": 0.113, "dopants": {"V": {"effective_coordination_number": 4.01, "oxygen_bond_angstrom": 1.745, "share_of_its_oxygens_on_Si": 0.56, "share_of_its_oxygens_on_Hf": 0.44}, "Y": {"effective_coordination_number": 5.73, "oxygen_bond_angstrom": 2.294, "share_of_its_oxygens_on_Si": 0.5, "share_of_its_oxygens_on_Hf": 0.64}}, "Si_O_Si_bridges": 40, "oxygens_on_one_Si": 16, "O_O_bonds": 0}, "structure_from_the_learned_potentials": {"cell_angstrom": [10.5, 10.5, 28.0], "elements": "O O O O O O Si O O O O O Si Si O O Si O O Si O O Si Si O O O Si O Si Si O O O O O Si O O O Si O O Si Si Si O Si Si Si Si Si O O Si Si O O O O O Si O O Si O O O O O O O Hf O Hf Hf O Hf Hf Hf O Hf O O O O O O O Hf Hf O Hf Hf O O O O Hf O O O Hf O O O O Hf O O O O O Hf O O O Hf Hf Hf O Hf O O O Hf Hf O O O O O O O O O O Hf Hf O O O Hf O Y O Y V O O V O O O O O", "tags": "110111010000111101000011111101010110011010100010111110011111100110000001211121212222122121212111212211212112111221112111122221221122122221211122111111111111", "positions_angstrom": [[9.479, 3.428, 11.781], [6.112, 7.989, 10.699], [5.738, 10.232, 6.291], [0.635, 6.688, 12.279], [5.153, 4.534, 13.517], [4.035, 0.682, 10.821], [6.43, 6.566, 7.519], [9.106, 5.931, 10.883], [1.25, 0.537, 7.404], [0.655, 1.933, 5.284], [3.642, 8.702, 6.729], [6.142, 5.999, 9.041], [8.659, 5.42, 18.361], [5.158, 6.843, 10.042], [10.052, 1.362, 9.095], [6.537, 1.38, 11.099], [0.728, 7.141, 7.92], [2.32, 1.97, 9.356], [9.621, 7.134, 5.374], [8.644, 1.46, 8.258], [10.139, 5.967, 7.678], [3.02, 0.403, 5.611], [4.21, 5.585, 12.835], [9.423, 2.029, 12.664], [7.908, 9.107, 12.417], [7.046, 4.027, 10.952], [7.938, 5.164, 13.174], [4.36, 1.284, 14.569], [0.461, 9.756, 5.178], [6.463, 8.495, 12.198], [0.999, 1.764, 8.441], [4.571, 6.033, 11.301], [2.16, 6.698, 7.268], [0.797, 7.078, 9.563], [5.021, 2.651, 9.447], [4.944, 6.432, 6.805], [1.363, 0.512, 5.788], [7.658, 2.499, 8.994], [8.265, 2.249, 13.736], [7.773, 0.113, 8.032], [3.873, 1.45, 9.396], [8.379, 9.39, 5.862], [6.623, 5.644, 15.372], [7.14, 9.61, 6.919], [4.124, 10.233, 6.668], [3.674, 7.267, 7.44], [5.094, 1.626, 13.171], [10.28, 2.947, 6.268], [10.339, 7.045, 10.883], [7.421, 6.415, 14.166], [9.392, 9.644, 12.122], [6.544, 2.697, 10.125], [9.873, 4.868, 17.44], [0.056, 8.493, 7.325], [9.87, 8.713, 5.872], [5.282, 0.694, 11.855], [9.266, 0.702, 11.699], [0.422, 1.696, 13.289], [4.75, 4.32, 17.949], [1.724, 4.162, 18.275], [5.197, 2.062, 15.7], [9.252, 5.818, 6.321], [8.962, 2.128, 6.806], [6.326, 7.3, 13.296], [8.407, 4.652, 11.663], [9.746, 4.379, 5.678], [3.961, 7.389, 9.035], [6.796, 8.162, 7.582], [7.65, 5.815, 6.727], [4.055, 0.388, 8.162], [0.745, 3.134, 7.584], [9.892, 8.604, 10.974], [5.122, 6.696, 21.291], [7.585, 2.506, 16.867], [3.122, 8.61, 15.088], [6.694, 8.779, 18.748], [5.121, 2.812, 22.765], [4.8, 0.431, 17.277], [3.372, 4.108, 22.395], [9.872, 8.748, 15.312], [1.622, 2.813, 22.767], [6.873, 9.359, 22.392], [10.372, 0.329, 21.006], [6.872, 2.858, 20.81], [8.559, 1.738, 19.15], [5.124, 8.064, 22.762], [5.122, 0.004, 22.817], [1.064, 5.119, 14.718], [3.37, 2.857, 20.81], [3.376, 3.096, 18.683], [3.372, 9.358, 22.392], [4.813, 9.619, 18.897], [6.87, 4.108, 22.395], [10.427, 3.148, 18.698], [5.207, 1.874, 18.985], [1.548, 1.762, 19.229], [3.372, 0.33, 21.003], [3.153, 1.676, 17.275], [8.62, 6.694, 21.293], [10.375, 8.109, 20.806], [1.621, 6.952, 19.022], [3.562, 7.039, 16.735], [10.372, 9.356, 22.394], [10.336, 9.852, 17.234], [3.373, 5.581, 21.006], [3.595, 6.894, 13.79], [7.143, 5.111, 17.879], [1.621, 6.694, 21.29], [10.443, 1.849, 17.197], [8.691, 4.188, 19.429], [10.32, 7.444, 16.944], [8.622, 8.063, 22.764], [8.621, 0.005, 22.822], [6.956, 3.098, 18.634], [2.789, 1.66, 14.353], [8.577, 9.49, 18.855], [10.373, 2.856, 20.813], [8.62, 0.623, 17.253], [10.325, 8.416, 18.706], [1.499, 0.456, 17.589], [6.696, 10.488, 17.507], [5.123, 1.445, 21.292], [3.373, 8.108, 20.808], [1.622, 5.254, 22.818], [5.121, 5.254, 22.819], [5.476, 6.129, 17.15], [1.622, 1.444, 21.294], [8.623, 2.814, 22.767], [3.138, 9.515, 17.037], [5.037, 6.988, 19.093], [8.618, 5.254, 22.821], [6.87, 5.58, 21.005], [1.415, 7.617, 14.845], [6.875, 8.109, 20.807], [1.621, 8.063, 22.761], [6.874, 0.332, 21.004], [1.623, 0.004, 22.82], [3.278, 8.192, 18.673], [10.371, 4.108, 22.396], [6.575, 7.756, 17.115], [1.6, 9.52, 19.021], [8.763, 6.851, 19.11], [8.624, 1.446, 21.296], [10.37, 5.581, 21.007], [1.289, 5.89, 16.877], [8.557, 10.155, 15.523], [6.72, 3.375, 14.675], [1.558, 0.468, 13.881], [2.661, 5.004, 12.692], [1.398, 10.22, 15.431], [1.679, 6.146, 13.585], [5.432, 9.709, 12.451], [4.506, 10.25, 15.153], [8.672, 7.3, 14.627], [2.577, 9.775, 13.255], [10.365, 9.542, 13.422]]}, "structure_after_r2SCAN": {"cell_angstrom": [10.5, 10.5, 28.0], "elements": "O O O O O O Si O O O O O Si Si O O Si O O Si O O Si Si O O O Si O Si Si O O O O O Si O O O Si O O Si Si Si O Si Si Si Si Si O O Si Si O O O O O Si O O Si O O O O O O O Hf O Hf Hf O Hf Hf Hf O Hf O O O O O O O Hf Hf O Hf Hf O O O O Hf O O O Hf O O O O Hf O O O O O Hf O O O Hf Hf Hf O Hf O O O Hf Hf O O O O O O O O O O Hf Hf O O O Hf O Y O Y V O O V O O O O O", "tags": "110111010000111101000011111101010110011010100010111110011111100110000001211121212222122121212111212211212112111221112111122221221122122221211122111111111111", "positions_angstrom": [[9.336, 3.467, 11.642], [6.043, 7.998, 10.674], [5.738, 10.232, 6.291], [0.386, 6.752, 12.208], [4.88, 4.506, 13.465], [3.959, 0.702, 10.785], [6.43, 6.566, 7.519], [8.946, 5.964, 10.739], [1.25, 0.537, 7.404], [0.655, 1.933, 5.284], [3.642, 8.702, 6.729], [6.142, 5.999, 9.041], [8.349, 5.431, 18.167], [5.133, 6.826, 10.026], [10.052, 1.361, 9.088], [6.46, 1.382, 11.028], [0.728, 7.141, 7.92], [2.306, 1.999, 9.342], [9.621, 7.134, 5.374], [8.644, 1.46, 8.258], [10.139, 5.967, 7.678], [3.02, 0.403, 5.611], [4.0, 5.575, 12.735], [9.249, 2.06, 12.505], [7.782, 9.116, 12.37], [6.904, 4.048, 10.865], [7.766, 5.193, 13.036], [4.149, 1.318, 14.426], [0.461, 9.756, 5.178], [6.333, 8.516, 12.175], [0.999, 1.764, 8.441], [4.503, 6.004, 11.247], [2.16, 6.698, 7.268], [0.749, 7.1, 9.557], [4.975, 2.661, 9.368], [4.944, 6.432, 6.805], [1.363, 0.512, 5.788], [7.646, 2.501, 8.975], [8.089, 2.269, 13.574], [7.773, 0.113, 8.032], [3.841, 1.462, 9.364], [8.379, 9.39, 5.862], [6.453, 5.607, 15.242], [7.14, 9.61, 6.919], [4.124, 10.233, 6.668], [3.674, 7.267, 7.44], [5.004, 1.67, 13.095], [10.28, 2.947, 6.268], [10.167, 7.084, 10.776], [7.251, 6.404, 14.064], [9.218, 9.683, 11.962], [6.481, 2.696, 10.053], [9.566, 4.902, 17.242], [0.056, 8.493, 7.325], [9.87, 8.713, 5.872], [5.21, 0.715, 11.801], [9.073, 0.732, 11.535], [0.246, 1.728, 13.109], [4.437, 4.332, 17.74], [1.416, 4.174, 18.064], [4.929, 2.092, 15.596], [9.252, 5.818, 6.321], [8.962, 2.128, 6.806], [6.149, 7.329, 13.261], [8.265, 4.688, 11.542], [9.746, 4.379, 5.678], [3.961, 7.389, 9.035], [6.796, 8.162, 7.582], [7.65, 5.815, 6.727], [4.055, 0.388, 8.162], [0.745, 3.134, 7.584], [9.692, 8.639, 10.805], [4.804, 6.719, 21.075], [7.316, 2.541, 16.67], [2.918, 8.615, 14.913], [6.395, 8.794, 18.538], [4.804, 2.835, 22.548], [4.502, 0.45, 17.12], [3.054, 4.131, 22.178], [9.644, 8.79, 15.129], [1.304, 2.836, 22.551], [6.555, 9.382, 22.176], [10.054, 0.353, 20.79], [6.554, 2.882, 20.594], [8.25, 1.755, 18.936], [4.806, 8.088, 22.546], [4.804, 0.028, 22.6], [0.834, 5.137, 14.55], [3.052, 2.881, 20.593], [3.066, 3.115, 18.474], [3.054, 9.382, 22.176], [4.519, 9.628, 18.726], [6.552, 4.132, 22.178], [10.113, 3.165, 18.478], [4.889, 1.888, 18.79], [1.23, 1.788, 19.015], [3.054, 0.354, 20.786], [2.847, 1.697, 17.073], [8.302, 6.718, 21.076], [10.058, 8.132, 20.59], [1.323, 6.967, 18.825], [3.281, 7.04, 16.551], [10.054, 9.379, 22.177], [10.05, 9.878, 17.024], [3.055, 5.604, 20.789], [3.389, 6.892, 13.669], [6.816, 5.129, 17.742], [1.304, 6.718, 21.074], [10.14, 1.864, 16.986], [8.391, 4.202, 19.235], [10.075, 7.479, 16.751], [8.304, 8.087, 22.547], [8.304, 0.028, 22.605], [6.65, 3.112, 18.435], [2.599, 1.669, 14.108], [8.284, 9.506, 18.634], [10.055, 2.879, 20.596], [8.326, 0.63, 17.035], [10.038, 8.443, 18.503], [1.202, 0.484, 17.39], [6.399, 10.511, 17.317], [4.805, 1.468, 21.075], [3.055, 8.131, 20.591], [1.304, 5.277, 22.601], [4.804, 5.278, 22.603], [5.186, 6.132, 16.941], [1.304, 1.468, 21.078], [8.305, 2.837, 22.551], [2.86, 9.521, 16.849], [4.746, 6.994, 18.882], [8.3, 5.278, 22.604], [6.553, 5.604, 20.788], [1.201, 7.656, 14.683], [6.558, 8.132, 20.59], [1.304, 8.086, 22.545], [6.556, 0.356, 20.788], [1.305, 0.027, 22.603], [2.99, 8.201, 18.471], [10.053, 4.132, 22.18], [6.254, 7.78, 16.897], [1.309, 9.539, 18.816], [8.46, 6.869, 18.896], [8.306, 1.469, 21.079], [10.052, 5.604, 20.79], [1.018, 5.91, 16.704], [8.272, 10.147, 15.311], [6.512, 3.345, 14.525], [1.352, 0.461, 13.678], [2.441, 5.068, 12.5], [1.156, 10.298, 15.249], [1.466, 6.18, 13.451], [5.313, 9.735, 12.411], [4.259, 10.277, 14.991], [8.509, 7.283, 14.494], [2.364, 9.743, 13.085], [10.203, 9.598, 13.251]]}, "run_times": ["melt and quench of 2 cells with the learned potential PET-MAD, 64 runs (156 atoms): 1,928 to 7,287 s each on 4 vCPUs (AMD EPYC, Intel Xeon).", "r²SCAN relaxation, 128 runs (156 atoms): 80 to 894 s each on 16 vCPUs (AMD EPYC, Intel Xeon).", "HSE06 single point, 4 runs (156 atoms): 507 to 569 s each on 16 vCPUs (AMD EPYC)."]}